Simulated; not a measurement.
{"formula": "K6O(AsO4)Cl", "space_group": "F-43m", "property": "band gap", "method": {"name": "HSE06, without phonons or spin–orbit coupling, but for the values that name the coupling", "program": "dft", "known_error": "In our tests on 150 semiconductors to which it gave 1 to 4 eV, HSE06 missed the measured gap by 0.3 eV on average, and was up to about 1 eV too narrow in ionic ones."}, "values": {"band_gap_eV": 3.04, "gap_type": "indirect, but nearly direct", "valence_top_at": "L", "conduction_bottom_at": "Γ", "least_direct_gap_eV": 3.07, "least_direct_gap_at": "Γ", "band_gap_with_spin_orbit_eV": 3.03}, "structure": {"cell": {"a": 10.681}, "sites": [["K", "24f", 0.2375, 0, 0], ["As", "4c", 0.25, 0.25, 0.25], ["O", "4a", 0, 0, 0], ["O", "16e", 0.3419, 0.3419, 0.3419], ["Cl", "4d", 0.75, 0.75, 0.75]], "relaxed_in": "r²SCAN", "starting_structure": "a calculated one, made by putting other elements into a structure from the Materials Project or the Crystallography Open Database and relaxing it with the learned potential PET-OMat"}, "ground_state": {"method": "r²SCAN", "program": "dft", "energy_above_hull_meV_per_atom": 46, "band_gap_eV": 2.14, "magnetic_order": "none"}, "notes_on_the_results": {"notes": ["The gap with spin–orbit coupling is HSE06's, less the 0.01 eV that the coupling takes from the gap in r²SCAN on this structure."]}, "run_times": {"this_property": ["HSE06 single point with band energies (13 atoms, 3×3×3 k-mesh, bands at 3 k-points): 37 s on 16 vCPUs (Intel Xeon).", "r²SCAN+SOC single point with band energies (13 atoms, 3×3×3 k-mesh, with a search for the band edges over many further k-points): 26 s on 16 vCPUs (Intel Xeon).", "Together these used 17 vCPU-minutes.", "Of these, the runs added for a study of the band edges with spin–orbit coupling (methods run: r²SCAN+SOC) used 6.9 vCPU-minutes.", "A calculation may also rest on runs that weren't added for it."]}}